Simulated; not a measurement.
{"formula": "CoPd2S2", "space_group": "Ibam", "property": "magnetic ground state among collinear orders", "method": {"name": "r²SCAN", "program": "dft", "known_error": "On metals of V to Ni other than oxides and halides in our tests, it told rightly whether a magnet has a net moment or is an antiferromagnet in 82 of 96, made strong magnets' net moments 14% too large on average, and gave moments to 13 of 22 that have no magnetic order. Its competing phases and elements may have used any of our builds. Put on one zero, their energies agreed within 0.13 meV per atom in nine of ten, but about one magnetic run in fifty ended in another state."}, "notes": ["The moments are spins alone, and a site's is that within a sphere whose radius is about 0.4 of its atom's shortest bond.", "Plain r²SCAN's moments in the antiferromagnetic metals that we tested were about right where the measured ones are large, but 1 to 2 μB too high where those are about 2 μB or less. Plain r²SCAN also gives moments, small or large, to many metals that have no magnetic order."], "caution": "Some of these results are doubtful; see the notes after them.", "values": {"magnetic_order": "antiferromagnetic", "kind_of_order_is_decided_in_this_method": false, "net_moment_μB_per_formula_unit": 0.0, "site_moments_μB": {"Co": [0.67, -0.67]}, "list_of_orders": [{"order": "the ground state's order (spins opposed in half of the Co–Co pairs at 2.46 Å)", "energy_meV_per_magnetic_atom": -0.7}, {"order": "no moments", "energy_meV_per_magnetic_atom": 0}]}, "structure": {"cell": {"a": 5.784, "b": 10.068, "c": 4.913}, "sites": [["Co", "4a", 0, 0, 0.25], ["Pd", "8j", 0.1168, 0.3795, 0], ["S", "8j", 0.2089, 0.1359, 0]], "relaxed_in": "r²SCAN", "starting_structure": "a calculated one from the Alexandria database"}, "ground_state": {"method": "r²SCAN", "program": "dft", "energy_above_hull_meV_per_atom": 111}, "notes_on_the_results": {"notes": ["By their coarse meshes of k-points, the list's energies can be several meV off.", "The magnetic order is undecided, since the lowest states are too close to rank with confidence. The values are for one of them. Spins are opposed in half of the Co–Co pairs at 2.46 Å. The spins form (101) layers 1.9 Å apart, two up and two down. DFT often gives a metal weak moments that the real one lacks, so this one's may not be real.", "This is the lowest state found from 15 collinear starts. The list's distances and energies, per Co, are from rougher runs with fewer k-points, on the structure relaxed from parallel spins. With the two compared states relaxed and with the full k-points, this state lies 3.8 meV per Co below the state without moments."]}}